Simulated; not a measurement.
{"formula": "VNiPt2", "space_group": "I4/mmm", "property": "Bader charges", "method": {"name": "r²SCAN, with Bader's analysis of the density", "program": "our DFT code", "known_error": "In our tests on over 100 crystals, our DFT code's and VASP's mean charges of an element differed by 0.01 e in the median, and by about 0.3 e at most, in perchlorates, where our DFT code's match a calculation with all the electrons."}, "notes": ["A Bader charge is not an oxidation state: in a salt it's usually smaller, and in an alloy it also counts how the atoms share the space.", "Our own script averages the atoms' charges, and gives any maximum of the density on a bond between two like atoms of a non-metal or metalloid to those atoms.", "Electrons between the atoms, as in an electride, count as an atom's unless the density has a maximum there.", "The values leave out spin–orbit coupling.", "The remaining notes are on the crystal's structure and ground state.", "r²SCAN can give a metal moments that are too large, or that the real one lacks, and can choose the wrong order."], "values": {"mean_charges_e": {"V": 1.37, "Ni": 0.11, "Pt": -0.74}, "mean_basin_volumes_Å3": {"V": 9.0, "Ni": 10.7, "Pt": 17.1}}, "structure": {"cell": {"a": 3.806, "c": 7.453}, "sites": [["V", "2a", 0, 0, 0], ["Ni", "2b", 0, 0, 0.5], ["Pt", "4d", 0, 0.5, 0.25]], "relaxed_in": "r²SCAN", "starting_structure": "a calculated one from the Open Quantum Materials Database"}, "ground_state": {"method": "r²SCAN", "program": "our DFT code", "energy_above_hull_meV_per_atom": 0, "magnetic_order": "antiferromagnetic"}, "run_times": {"this_property": ["Our DFT code, r²SCAN single point with Bader charges (8 atoms, 810 k-points, spin-polarised): 56 s on 16 vCPUs (AMD EPYC)."]}}